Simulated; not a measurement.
{"material": "monolayer SnS₂ on Fe(110)", "family": "contacts to monolayer semiconductors", "design": {"channel": "SnS2", "contact": "Fe", "face": null}, "system": "monolayer SnS₂ on Fe(110)", "channel": "SnS₂", "contact": "Fe", "contact_structure": "bcc", "contact_face": "(110)", "method": "One unstrained sheet on a slab of the contact, relaxed in r²SCAN+rVV10 by our DFT code, with 0.1 eV of Gaussian smearing, from a structure that the learned potential PET-MAD had chosen and relaxed. The free sheet's HSE06 band edges, with spin–orbit shifts from r²SCAN in VASP, are placed by the electrostatic potential at the sheet's innermost atoms. The values are the cells' weighted mean.", "check_against_measurements": {"summary": "Against published spectra of 18 monolayers on clean conductors (such as those of Bruix et al.), hole barriers were 0.20 eV off (root mean square, and 0.64 at worst), and the change from one channel to another 0.13 eV off, while three monolayer transistors' electron barriers (Xing et al. and Liu et al.) were 0.16 to 0.63 eV under the calculated ones. The change from one contact to another is much less sure: in those spectra it was 0.23 eV off, no better than predicting no change (0.20), and in devices, mostly of thicker flakes that were calculated as one sheet, it was 0.34 eV off against 0.42, a gain that rests on one laboratory's series, with only 5 of 14 large calculated changes measured at half their size or more. One more measured contact gave no result, as its relaxation didn't settle. A later comparison, with one spectrum each of MoSSe, WSSe, PtTe₂, phosphorene, arsenene and PbI₂ (such as that of Sakano et al.), was worse: their hole barriers were 0.38 eV off (0.73 for phosphorene), and a change of channel 0.41 eV, against 0.73 for predicting none. Beyond those, only the dichalcogenides of Mo and W, PtSe₂, InSe and GaSe were compared. The other properties, the metallic compounds and most of the other contacts weren't.", "properties": {"electron barrier": {"bar": "missed, with an error of 0.23 eV in a change of contact in spectra, against 0.20 for predicting no change, though it met the bar in devices and, over all the spectra, for a change of channel", "least_change_taken_as_resolved": "0.45 eV"}, "hole barrier": {"bar": "missed, with an error of 0.23 eV in a change of contact in spectra, against 0.20 for predicting no change, though it met the bar in devices and, over all the spectra, for a change of channel", "least_change_taken_as_resolved": "0.45 eV"}}, "failed": {"a barrier's change between two contacts, against spectra": "an error in a change of 0.23 eV, against a bar of 0.40 and 0.20 for predicting no change, though it beat that against devices"}}, "limits": "This is an ideal, clean and static contact to an undoped sheet, unlike a metal that is evaporated straight onto one. The free sheet's edges are moved rigidly, which leaves out the contact's screening of the gap and the mixing of their states. Barriers read from transistors can be far lower. Only pure Fe, Co and Ni have spin, and no charge density wave is looked for, though a contact's free top layer can relax into one. The sheet can shift one thin slab's work function by up to about 0.3 eV.", "caution": "Some of these results are doubtful; see the notes after them.", "definitions": "The electron barrier is the sheet's conduction edge less the Fermi level, and the hole barrier the Fermi level less its valence edge. The spacing is between the two facing planes of atoms. The work of separation parts the two without letting either relax.", "free_sheet": {"structure": "1T", "lattice_A": [3.655, 3.655], "ionisation_energy_eV": 7.399, "electron_affinity_eV": 4.935}, "values": {"electron_barrier_eV": 0.45, "hole_barrier_eV": 2.013, "work_function_of_slab_underside_eV": 4.993, "vacuum_level_change_on_adding_sheet_eV": 0.371, "rigid_work_of_separation_J_per_m2": 4.283, "spacing_between_outer_planes_A": 1.776}, "cells": [{"contact_thickness": "5 planes", "contact_strains": [0.0288, -0.0257], "area_A2": 46.28, "weight": 0.5, "values": {"electron_barrier_eV": 0.439, "hole_barrier_eV": 2.025, "work_function_of_slab_underside_eV": 4.997, "vacuum_level_change_on_adding_sheet_eV": 0.356, "rigid_work_of_separation_J_per_m2": 4.207, "spacing_between_outer_planes_A": 1.779}, "largest_force_eV_per_A": 0.024, "structure_from_learned_potential": {"cell_A": [[-0.0, 6.331, 0.0], [-7.31, 0.0, 0.0], [0.0, 0.0, 27.059]], "symbols": ["Sn", "S", "S", "Sn", "S", "S", "Sn", "S", "S", "Sn", "S", "S", "Fe", "Fe", "Fe", "Fe", "Fe", "Fe", "Fe", "Fe", "Fe", "Fe", "Fe", "Fe", "Fe", "Fe", "Fe", "Fe", "Fe", "Fe", "Fe", "Fe", "Fe", "Fe", "Fe", "Fe", "Fe", "Fe", "Fe", "Fe", "Fe", "Fe", "Fe", "Fe", "Fe", "Fe", "Fe", "Fe", "Fe", "Fe", "Fe", "Fe"], "positions_A": [[-9.995, 5.669, 18.466], [-10.0, 7.843, 19.818], [-8.635, 6.623, 15.589], [-11.891, 8.929, 18.458], [-11.852, 11.033, 19.949], [-9.671, 9.932, 15.472], [-6.387, 5.817, 18.592], [-6.328, 7.912, 20.059], [-4.485, 6.564, 15.9], [-8.101, 8.916, 18.469], [-8.192, 10.991, 19.995], [-6.472, 10.499, 15.825], [0.2, 0.869, 14.22], [-0.798, 4.732, 14.446], [-1.939, 1.934, 14.165], [-3.052, 5.971, 14.336], [-4.011, 3.668, 14.164], [-4.681, 1.345, 14.106], [-5.477, 5.433, 14.365], [-6.441, 2.954, 14.143], [-5.94, 0.396, 12.374], [-6.854, 4.353, 12.374], [-0.457, 1.978, 12.374], [-1.371, 5.935, 12.374], [-2.284, 3.561, 12.374], [-3.198, 1.187, 12.374], [-4.112, 5.144, 12.374], [-5.026, 2.77, 12.374], [-4.569, 0.791, 10.535], [-5.483, 4.748, 10.535], [-6.397, 2.374, 10.535], [0.0, 0.0, 10.535], [-0.914, 3.957, 10.535], [-1.828, 1.583, 10.535], [-2.741, 5.54, 10.535], [-3.655, 3.166, 10.535], [-3.198, 1.187, 8.716], [-4.112, 5.144, 8.716], [-5.026, 2.77, 8.716], [-5.94, 0.396, 8.716], [-6.854, 4.353, 8.716], [-0.457, 1.978, 8.716], [-1.371, 5.935, 8.716], [-2.284, 3.561, 8.716], [-1.828, 1.583, 7.0], [-2.741, 5.54, 7.0], [-3.655, 3.166, 7.0], [-4.569, 0.791, 7.0], [-5.483, 4.748, 7.0], [-6.397, 2.374, 7.0], [0.0, 0.0, 7.0], [-0.914, 3.957, 7.0]]}, "structure_after_dft": {"cell_A": [[-0.0, 6.331, 0.0], [-7.31, 0.0, 0.0], [0.0, 0.0, 27.059]], "symbols": ["Sn", "S", "S", "Sn", "S", "S", "Sn", "S", "S", "Sn", "S", "S", "Fe", "Fe", "Fe", "Fe", "Fe", "Fe", "Fe", "Fe", "Fe", "Fe", "Fe", "Fe", "Fe", "Fe", "Fe", "Fe", "Fe", "Fe", "Fe", "Fe", "Fe", "Fe", "Fe", "Fe", "Fe", "Fe", "Fe", "Fe", "Fe", "Fe", "Fe", "Fe", "Fe", "Fe", "Fe", "Fe", "Fe", "Fe", "Fe", "Fe"], "positions_A": [[-10.229, 5.393, 18.413], [-10.133, 7.516, 19.808], [-8.498, 6.511, 16.366], [-11.97, 8.594, 18.29], [-12.053, 10.686, 19.863], [-9.857, 9.733, 16.244], [-6.562, 5.42, 18.453], [-6.492, 7.565, 19.815], [-4.777, 6.184, 16.407], [-8.323, 8.561, 18.353], [-8.397, 10.646, 19.847], [-6.589, 9.79, 16.406], [0.037, 0.03, 14.512], [-0.867, 3.974, 14.684], [-1.865, 1.599, 14.622], [-2.746, 5.537, 14.669], [-3.723, 3.136, 14.441], [-4.54, 0.807, 14.481], [-5.486, 4.732, 14.687], [-6.358, 2.356, 14.518], [-5.94, 0.396, 12.538], [-6.854, 4.353, 12.538], [-0.457, 1.978, 12.538], [-1.371, 5.935, 12.538], [-2.284, 3.561, 12.538], [-3.198, 1.187, 12.538], [-4.112, 5.144, 12.538], [-5.026, 2.77, 12.538], [-4.569, 0.791, 10.53], [-5.483, 4.748, 10.53], [-6.397, 2.374, 10.53], [0.0, 0.0, 10.53], [-0.914, 3.957, 10.53], [-1.828, 1.583, 10.53], [-2.741, 5.54, 10.53], [-3.655, 3.166, 10.53], [-3.198, 1.187, 8.509], [-4.112, 5.144, 8.509], [-5.026, 2.77, 8.509], [-5.94, 0.396, 8.509], [-6.854, 4.353, 8.509], [-0.457, 1.978, 8.509], [-1.371, 5.935, 8.509], [-2.284, 3.561, 8.509], [-1.828, 1.583, 6.525], [-2.741, 5.54, 6.525], [-3.655, 3.166, 6.525], [-4.569, 0.791, 6.525], [-5.483, 4.748, 6.525], [-6.397, 2.374, 6.525], [0.0, 0.0, 6.525], [-0.914, 3.957, 6.525]]}}, {"contact_thickness": "6 planes", "contact_strains": [0.0288, -0.0257], "area_A2": 46.28, "weight": 0.5, "values": {"electron_barrier_eV": 0.461, "hole_barrier_eV": 2.002, "work_function_of_slab_underside_eV": 4.989, "vacuum_level_change_on_adding_sheet_eV": 0.387, "rigid_work_of_separation_J_per_m2": 4.359, "spacing_between_outer_planes_A": 1.772}, "largest_force_eV_per_A": 0.023, "structure_from_learned_potential": {"cell_A": [[-0.0, 6.331, 0.0], [-7.31, 0.0, 0.0], [0.0, 0.0, 28.847]], "symbols": ["Sn", "S", "S", "Sn", "S", "S", "Sn", "S", "S", "Sn", "S", "S", "Fe", "Fe", "Fe", "Fe", "Fe", "Fe", "Fe", "Fe", "Fe", "Fe", "Fe", "Fe", "Fe", "Fe", "Fe", "Fe", "Fe", "Fe", "Fe", "Fe", "Fe", "Fe", "Fe", "Fe", "Fe", "Fe", "Fe", "Fe", "Fe", "Fe", "Fe", "Fe", "Fe", "Fe", "Fe", "Fe", "Fe", "Fe", "Fe", "Fe", "Fe", "Fe", "Fe", "Fe", "Fe", "Fe", "Fe", "Fe"], "positions_A": [[-6.412, 4.202, 20.252], [-6.376, 6.304, 21.747], [-4.189, 5.217, 17.251], [-8.221, 7.417, 20.387], [-8.165, 9.516, 21.847], [-6.307, 8.165, 17.695], [-2.632, 4.194, 20.268], [-2.713, 6.266, 21.8], [-0.985, 5.766, 17.62], [-4.516, 7.276, 20.272], [-4.526, 9.45, 21.623], [-3.145, 8.23, 17.383], [0.008, 0.702, 16.164], [-0.961, 4.553, 15.939], [-1.619, 2.473, 16.016], [-2.615, 6.337, 16.24], [-3.769, 3.535, 15.961], [-4.872, 1.227, 16.14], [-5.85, 5.263, 15.957], [-6.499, 2.942, 15.897], [-5.94, 0.396, 14.16], [-6.854, 4.353, 14.16], [-0.457, 1.978, 14.16], [-1.371, 5.935, 14.16], [-2.284, 3.561, 14.16], [-3.198, 1.187, 14.16], [-4.112, 5.144, 14.16], [-5.026, 2.77, 14.16], [-4.569, 0.791, 12.344], [-5.483, 4.748, 12.344], [-6.397, 2.374, 12.344], [0.0, 0.0, 12.344], [-0.914, 3.957, 12.344], [-1.828, 1.583, 12.344], [-2.741, 5.54, 12.344], [-3.655, 3.166, 12.344], [-3.198, 1.187, 10.529], [-4.112, 5.144, 10.529], [-5.026, 2.77, 10.529], [-5.94, 0.396, 10.529], [-6.854, 4.353, 10.529], [-0.457, 1.978, 10.529], [-1.371, 5.935, 10.529], [-2.284, 3.561, 10.529], [-1.828, 1.583, 8.716], [-2.741, 5.54, 8.716], [-3.655, 3.166, 8.716], [-4.569, 0.791, 8.716], [-5.483, 4.748, 8.716], [-6.397, 2.374, 8.716], [0.0, 0.0, 8.716], [-0.914, 3.957, 8.716], [-0.457, 1.978, 7.0], [-1.371, 5.935, 7.0], [-2.284, 3.561, 7.0], [-3.198, 1.187, 7.0], [-4.112, 5.144, 7.0], [-5.026, 2.77, 7.0], [-5.94, 0.396, 7.0], [-6.854, 4.353, 7.0]]}, "structure_after_dft": {"cell_A": [[-0.0, 6.331, 0.0], [-7.31, 0.0, 0.0], [0.0, 0.0, 28.847]], "symbols": ["Sn", "S", "S", "Sn", "S", "S", "Sn", "S", "S", "Sn", "S", "S", "Fe", "Fe", "Fe", "Fe", "Fe", "Fe", "Fe", "Fe", "Fe", "Fe", "Fe", "Fe", "Fe", "Fe", "Fe", "Fe", "Fe", "Fe", "Fe", "Fe", "Fe", "Fe", "Fe", "Fe", "Fe", "Fe", "Fe", "Fe", "Fe", "Fe", "Fe", "Fe", "Fe", "Fe", "Fe", "Fe", "Fe", "Fe", "Fe", "Fe", "Fe", "Fe", "Fe", "Fe", "Fe", "Fe", "Fe", "Fe"], "positions_A": [[-6.502, 3.849, 20.196], [-6.583, 5.939, 21.767], [-4.388, 4.978, 18.122], [-8.4, 7.006, 20.354], [-8.33, 9.148, 21.722], [-6.638, 7.778, 18.285], [-2.844, 3.812, 20.249], [-2.929, 5.898, 21.74], [-1.114, 5.041, 18.286], [-4.764, 6.976, 20.307], [-4.659, 9.1, 21.702], [-3.042, 8.08, 18.236], [-0.006, -0.023, 16.571], [-0.879, 3.937, 16.401], [-1.783, 1.612, 16.404], [-2.702, 5.558, 16.569], [-3.692, 3.184, 16.504], [-4.578, 0.786, 16.552], [-5.55, 4.717, 16.316], [-6.369, 2.392, 16.362], [-5.94, 0.396, 14.417], [-6.854, 4.353, 14.417], [-0.457, 1.978, 14.417], [-1.371, 5.935, 14.417], [-2.284, 3.561, 14.417], [-3.198, 1.187, 14.417], [-4.112, 5.144, 14.417], [-5.026, 2.77, 14.417], [-4.569, 0.791, 12.407], [-5.483, 4.748, 12.407], [-6.397, 2.374, 12.407], [0.0, 0.0, 12.407], [-0.914, 3.957, 12.407], [-1.828, 1.583, 12.407], [-2.741, 5.54, 12.407], [-3.655, 3.166, 12.407], [-3.198, 1.187, 10.389], [-4.112, 5.144, 10.389], [-5.026, 2.77, 10.389], [-5.94, 0.396, 10.389], [-6.854, 4.353, 10.389], [-0.457, 1.978, 10.389], [-1.371, 5.935, 10.389], [-2.284, 3.561, 10.389], [-1.828, 1.583, 8.374], [-2.741, 5.54, 8.374], [-3.655, 3.166, 8.374], [-4.569, 0.791, 8.374], [-5.483, 4.748, 8.374], [-6.397, 2.374, 8.374], [0.0, 0.0, 8.374], [-0.914, 3.957, 8.374], [-0.457, 1.978, 6.387], [-1.371, 5.935, 6.387], [-2.284, 3.561, 6.387], [-3.198, 1.187, 6.387], [-4.112, 5.144, 6.387], [-5.026, 2.77, 6.387], [-5.94, 0.396, 6.387], [-6.854, 4.353, 6.387]]}}], "notes_on_the_results": {"notes": ["a bond in the sheet has changed by over 10%, so the barriers only say where the free sheet's edges would lie"]}, "run_times": ["starting structure from the learned potential PET-MAD, 2 runs (52 to 60 atoms): 58 to 67 s each on 16 vCPUs (AMD EPYC).", "r²SCAN+rVV10 relaxation in our DFT code, 2 runs (52 to 60 atoms): 939 to 1,178 s each on 60 vCPUs (AMD EPYC).", "r²SCAN+rVV10 single point in our DFT code, 2 runs (52 to 60 atoms): 246 to 933 s each on 60 vCPUs (AMD EPYC, Intel Xeon).", "r²SCAN+rVV10 single points on the whole and its two parts in our DFT code, 2 runs (52 to 60 atoms): 266 to 514 s each on 60 vCPUs (AMD EPYC, Intel Xeon)."]}